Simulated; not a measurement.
{"formula": "CaEuPd4Tl2", "space_group": "P-6m2", "property": "orbital make-up of the electronic states", "method": {"name": "r²SCAN, with Löwdin's projections of the states", "program": "our DFT code", "known_error": "In our tests on 61 crystals, our DFT code and VASP agreed within 0.05 eV on a centre and 1 point on a share nine times in ten, but another choice of orbitals often changes a share by 10 to 60% of itself, and typically moves a centre by 0.1 eV, or by 0.3 for an early metal's d and 0.7 for a metal's p."}, "notes": ["Our DFT code projects the states on free atoms' orbitals, made orthogonal by Löwdin's method, and our own script averages over energy, so counts and shares are approximate.", "A shell's centre is the mean energy of the middle 80% of its filled states, over all its element's atoms, and its marks are the means around their 10% and 90% points. Its count includes its share of the bonds, so a formally empty shell has one too.", "Energies are from the Fermi level, and states are counted down to −12 eV, or −17 for Eu 5d, Tl 6s and Tl 6p. A shell may have gaps between its marks, so its centre is a mean and needn't be a level. Weight in a distant band can pull a mark far out, and the centre too.", "Densities of states are of both spins, and are converged to about 5%, except beside narrow peaks and in dips. Those at the Fermi level are averaged over about 0.1 eV, so beside a steep edge they take in its tail.", "The rest of the states lies in shells that aren't named, such as most elements' outer s, or in no orbital, as between the atoms. Most metals' empty p shells aren't projected on, so their neighbours' counts and shares take in part of that weight.", "The empty d shell of Ca is projected on for the shares, and not for the counts.", "The d shells of Ca and Eu are wide enough to take in part of the neighbours' states, so their weight in the filled states and at the Fermi level can be too high.", "These states are calculated without spin–orbit coupling, which would split Eu 4f and Tl 6p.", "The remaining notes are on the crystal's structure and ground state.", "r²SCAN puts Eu's filled 4f levels too high, which narrows the gap of a compound of divalent Eu or closes it, and its volume can be 5% too small. It also binds trivalent Eu too weakly, by about 0.6 eV for each Eu atom beyond its usual error, in our test against measurement.", "r²SCAN can choose the wrong magnetic order in a metal."], "caution": "The crystal's structure or ground state is in some doubt; see the notes after the results.", "values": {"filled_shells": {"Eu 5d": {"electrons_per_atom": 1.6, "centre_eV": -2.96, "lower_mark_eV": -7.4, "upper_mark_eV": -0.4}, "Eu 4f": {"electrons_per_atom": 6.8, "centre_eV": -0.27, "lower_mark_eV": -0.4, "upper_mark_eV": -0.2}, "Pd 4d": {"electrons_per_atom": 9.4, "centre_eV": -2.8, "lower_mark_eV": -3.8, "upper_mark_eV": -1.7}, "Tl 6s": {"electrons_per_atom": 1.4, "centre_eV": -7.03, "lower_mark_eV": -8.1, "upper_mark_eV": -1.7}, "Tl 6p": {"electrons_per_atom": 2.0, "centre_eV": -2.68, "lower_mark_eV": -4.3, "upper_mark_eV": -0.4}}, "states_at_the_fermi_level_per_eV_per_atom": 0.54, "mean_states_per_eV_per_atom_in_ranges_from_the_fermi_level": {"−1.5 to 0 eV": 0.97, "−0.3 to 0 eV": 2.48, "0 to 0.3 eV": 0.5, "0 to 1.5 eV": 0.47}, "shares_at_the_fermi_level_percent": {"Eu 4f": 26, "Tl 6p": 26, "Pd 4d": 16, "Eu 5d": 10, "Ca 3d": 5, "Tl 6s": 3, "the rest": 13}, "states_at_the_fermi_level_per_eV_per_atom_of_its_element": {"Ca 3d": 0.23, "Eu 5d": 0.44, "Eu 4f": 1.14, "Pd 4d": 0.17, "Tl 6s": 0.058, "Tl 6p": 0.56}}, "structure": {"cell": {"a": 4.682, "c": 9.033}, "sites": [["Ca", "1a", 0, 0, 0], ["Eu", "1d", "1/3", "2/3", 0.5], ["Pd", "2g", 0, 0, 0.33], ["Pd", "2h", "1/3", "2/3", 0.1626], ["Tl", "2i", "2/3", "1/3", 0.2448]], "relaxed_in": "r²SCAN", "starting_structure": "a calculated one from the Open Quantum Materials Database"}, "ground_state": {"method": "r²SCAN", "program": "our DFT code", "energy_above_hull_meV_per_atom": 12, "magnetic_order": "ferromagnetic", "kind_of_order_is_decided_in_this_method": false}, "notes_on_the_results": {"notes": ["Within 1.5 eV of the Fermi level the density of states, per eV and atom and averaged over about 0.1 eV, is highest (4.03) at −0.25 eV. It stays above half of that from −0.38 to −0.18 eV. Within 1.5 eV of the Fermi level it is lowest (0.35) at −0.80 eV.", "The remaining notes are on the crystal's structure and ground state.", "The magnetic order is undecided, since the lowest states are too close to rank with confidence.", "Spin–orbit coupling takes the ground state's density of states at the Fermi level from 0.54 to 0.68 per eV per atom."]}, "run_times": {"this_property": ["Our DFT code, r²SCAN single point with density of states, 2 runs (8 atoms, 324 k-points, 2,048-point k-mesh for the density of states, spin-polarised): 40 to 41 s each on 16 vCPUs (AMD EPYC).", "Of these, the runs added for the analysis of the shells (methods run: r²SCAN) used 11 vCPU-minutes.", "Of these, the runs added for the analysis of the Fermi level (methods run: r²SCAN) used 11 vCPU-minutes.", "A calculation may also rest on runs that weren't added for it."]}}